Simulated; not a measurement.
{"formula": "RuTeSe", "space_group": "P2_1/c", "property": "electric field gradients and quadrupole couplings", "method": {"name": "r²SCAN", "program": "dft", "known_error": "In our tests on 74 crystals, 83 quadrupole couplings of various elements lay typically 10% from the measured ones, and within 25% four times in five, though small ones can be far off."}, "notes": ["The gradients are for atoms at rest. Vzz is the tensor's principal value of largest size. A coupling is the size of eQVzz/h, for the isotope's tabulated quadrupole moment Q (Stone, IAEA, INDC(NDS)-0833, 2021).", "Spin–orbit coupling is left out, which can move the gradients at and beside Te. In our tests it moved some heavy elements' by next to nothing, and Bi's in Bi₂Se₃ by over half."], "caution": "Some of these results are doubtful; see the notes after them.", "structure": {"cell": {"a": 6.434, "b": 6.222, "c": 6.444, "beta": 105.36}, "sites": [["Ru", "4e", 0.2413, 0.0063, 0.2459], ["Te", "4e", 0.3533, 0.6285, 0.1435], ["Se", "4e", 0.14, 0.1292, 0.8572]], "relaxed_in": "r²SCAN", "starting_structure": "a calculated one from the Alexandria database"}, "values": {"sites": {"Ru": {"Vzz_1e21_V_per_m2": -4.09, "asymmetry": 0.85, "Vzz_axis": "at 37° to its shortest bond (to Se)", "isotope": "101Ru", "quadrupole_coupling_size_MHz": 45.5, "highest_NQR_line_MHz": 12.3}, "Te": {"Vzz_1e21_V_per_m2": 43.4, "asymmetry": 0.3}, "Se": {"Vzz_1e21_V_per_m2": 22.4, "asymmetry": 0.36}}}, "ground_state": {"method": "r²SCAN", "program": "dft", "energy_above_hull_meV_per_atom": 22, "magnetic_order": "none"}, "notes_on_the_results": {"notes": ["By Löwdin's projections, Ru's d orbitals hold 7.49 electrons, and dxy + dx²−y² − (dxz + dyz)/2 − dz² is −0.05, with z along the axis of Vzz. These counts move charge from anions to cations, so they compare only between sites with like neighbours, and to about 0.03 electron. A positive imbalance makes Vzz more positive, but uneven p orbitals, which aren't counted, often outweigh it.", "Where the asymmetry is near 1, Vzz's sign and axis say little.", "The remaining notes are on the crystal's structure and ground state.", "Another structure of this formula, one from the Materials Project in space group P2_13, lies 6 meV per atom below the crystal.", "Without spin–orbit coupling, a narrow gap in r²SCAN of a compound of Sb, Te, Hg or Tl can be too wide as well as too narrow."]}, "run_times": {"this_property": ["r²SCAN single point with electric field gradients (12 atoms, 150 k-points): 22 s on 4 vCPUs (AMD EPYC).", "r²SCAN single point (12 atoms, 150 k-points): 34 s on 4 vCPUs (AMD EPYC).", "Together these used 3.7 vCPU-minutes."]}}